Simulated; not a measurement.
{"formula": "In3Ga9Sn2", "space_group": "Immm", "property": "plasma frequency and Fermi velocity", "method": {"name": "r²SCAN", "program": "The DFT code and BoltzTraP2 26.3.1", "known_error": "In our tests on 28 metals, its plasma frequencies missed the measured ones by 13% in the median and were mostly too high, most of all in the magnets Fe and FeSn, at 1.7 and 2.6 times the measured."}, "notes": ["BoltzTraP2 interpolated the bands from 6538 irreducible k-points. The sums over the Fermi surface are at 300 K, without spin–orbit coupling. The plasma frequency is Drude's, unscreened. All electrons are taken to have one mean free path λ, which isn't calculated. Correlations that make electrons heavier are left out.", "The remaining notes are on the crystal's structure and ground state.", "r²SCAN puts grey tin, the reference for Sn, about 0.1 eV per atom too far below white tin, the metal (against the real difference in Mehl et al., arXiv:2010.07168). So a metal's formation energy can be about 0.1 eV too high for each Sn atom, as our fit to measured intermetallics also finds, with a wide scatter. That changes its energy above the hull only where elemental Sn is a competing phase."], "structure": {"cell": {"a": 4.171, "b": 10.519, "c": 13.88}, "sites": [["In", "2a", 0, 0, 0], ["In", "4i", 0, 0, 0.3064], ["Ga", "2d", 0.5, 0, 0.5], ["Ga", "8l", 0, 0.2809, 0.1623], ["Ga", "8l", 0, 0.3798, 0.3406], ["Sn", "4h", 0, 0.2015, 0.5]], "relaxed_in": "r²SCAN", "starting_structure": "a calculated one from the Alexandria database"}, "values": {"plasma_frequency_eV": 5.98, "rms_fermi_velocity_1e5_m_per_s": 9.19, "resistivity_times_mean_free_path_1e-16_ohm_m2": 13.4, "lowest_plasma_frequency_eV": 4.88, "highest_plasma_frequency_eV": 6.59, "resistivity_times_mean_free_path_along_best_axis_1e-16_ohm_m2": 11.3, "resistivity_times_mean_free_path_along_worst_axis_1e-16_ohm_m2": 18.6}, "ground_state": {"method": "r²SCAN", "program": "dft", "energy_above_hull_meV_per_atom": 114, "magnetic_order": "none"}, "notes_on_the_results": {"notes": ["The plasma frequency is 6.59 eV along a, 6.32 along c and 4.88 along b, with a root mean square of 5.98. On their own k-mesh, these sums have 0.35 states per eV and atom at the Fermi level.", "The resistivity times λ is 11.3 × 10⁻¹⁶ Ω m² along a, 12.4 along c and 18.6 along b, with a harmonic mean of 13.4."]}, "run_times": {"this_property": ["r²SCAN single point with band energies, 15 runs (14 atoms, 160 k-points): from 8 s (bands at 135 k-points) to 2.9 min (bands at 1,635 k-points) on 16 vCPUs, summing to 18 min.", "BoltzTraP2, band interpolation and Boltzmann transport, 5 runs (14 atoms, 12 bands): from 6 s (54 irreducible k-points) to 38 s (2,392 irreducible k-points) on 4 vCPUs (Intel Xeon), summing to 83 s.", "BoltzTraP2, band interpolation and Boltzmann transport (14 atoms, 12 bands, 6,538 irreducible k-points): 2.5 min on 32 vCPUs (Intel Xeon).", "Together these used 6.2 vCPU-hours."]}}